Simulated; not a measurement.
{"material": "amorphous SiO₂/largely crystalline HfO₂ with an oxide layer of 75% Tb and 25% Sc", "family": "dipole layers between amorphous silica and largely crystalline hafnia", "design": {"dopant": "Sc", "codopant": "Tb", "share": 75}, "added_cations_1e14_per_cm2": {"Sc": 1.81, "Tb": 5.44}, "method": "Learned potentials made this structure. NEP89 quenched the two films, and PET-MAD relaxed them, and then, with every mass set to 25 u, melted the middle of the stack at 5000 K, held it at 3200 K for 4.5 ps, cooled it to 1400 K in 9 ps and then to 100 K, and relaxed it. r²SCAN in our DFT code at 500 eV (PAW, Γ point, dipole correction) then relaxed it for up to 12 steps, towards 0.12 eV/Å. Atoms tagged 0 stayed where the potentials put them, and those tagged 2 moved as one body. The undoped stacks' and crystalline oxides' values were calculated beforehand in our DFT code, with the same PAW files. A threshold shift is the vacuum step of a blank, which is the same stack with a layer of HfO₂, less this stack's. The learned potential is poor for open 4f shells, so it melted Y in place of Tb, and only the DFT relaxation tells the two apart. There Tb is trivalent, with its 4f electrons held in the core, so their levels are left out of the gap.", "check_against_measurements": "This method missed its check: for six elements, differences between mean shifts were 0.32 V off, where 0.25 was allowed and predicting no change gives 0.44. That supports a large change's direction, and not its size. The other quantities are unchecked. Measured with Sc alone, in other stacks: −0.05 V for a whole film of its oxide, with fixed charge taken out (Adachi et al., ECS Transactions 11(4), 157, 2007). No measured shift was compared for Tb.", "limits": "There is no silicon channel, gate metal or fixed charge, and the layer was put at the interface by hand. The potentials have no explicit long-range electrostatics. PET-MAD's energies favour large dipoles more than r²SCAN's do, so it probably exaggerates differences between layers. The slab's free faces can set its gap. The melt's height is fixed by an assumed volume for each oxide, which the added thickness mostly repeats.", "note": "This is one small glass. Its step scatters from glass to glass by 0.6 to 1.2 V, depending on the layer, so only the mean of many is a prediction. A state's shares are as our DFT code divides it among the atoms, and another division would give other shares.", "caution": "Some of these results are doubtful; see the notes after them.", "zero_of_the_shifts": "The blank only adds HfO₂ to HfO₂, which should shift nothing, yet its vacuum step lies 0.26 ± 0.05 V from that of the stack with no layer, for an unknown cause. So the zero of these shifts is unsure by about that much, and those from the blank were mostly more negative than the measured ones. This layer's mean shift is negative from the blank and positive from the stack with no layer, so the calculation doesn't show which way it moves a threshold.", "threshold_shift_of_all_cells_V": {"mean": -0.254, "standard_error": 0.078, "cells": 127, "mean_from_the_stack_with_no_layer": 0.014}, "r2SCAN": {"vacuum_step_hafnia_less_silica_eV": -1.236, "slab_gap_eV": 4.133, "highest_filled_state_shares": {"O": 0.93, "Si": 0.0, "Hf": 0.04, "Sc": 0.01, "Tb": 0.02}, "lowest_empty_state_shares": {"O": 0.39, "Si": 0.0, "Hf": 0.61, "Sc": 0.0, "Tb": 0.0}, "threshold_shift_V": -0.622, "largest_force_left_eV_per_angstrom": 0.082, "dopants": {"Sc": {"effective_coordination_number": 4.11, "oxygen_bond_angstrom": 2.008, "share_of_its_oxygens_on_Si": 0.6, "share_of_its_oxygens_on_Hf": 0.2}, "Tb": {"effective_coordination_number": 5.16, "oxygen_bond_angstrom": 2.26, "share_of_its_oxygens_on_Si": 0.32, "share_of_its_oxygens_on_Hf": 0.56}}, "Si_O_Si_bridges": 44, "oxygens_on_one_Si": 8, "O_O_bonds": 0}, "structure_from_the_learned_potentials": {"cell_angstrom": [10.5, 10.5, 29.0], "elements": "O O Si O Si O O O O O Si Si O O O O O O O Si O O Si O O O O O Si O O O O Si O Si O Si O O Si O O O Si O O O Si O Si Si Si Si Si O O O O O O O O O Si Si Si Si O Si O Si Hf O O O Hf Hf O O O O O O Hf Hf O O O O O O O O O O O O O O O Hf Hf O O Hf Hf O O Hf Hf O O O Hf O O Hf Hf Hf O Hf O O O O O Hf O O Hf Hf O Hf O O O O Hf Hf O O Hf Hf O O O Sc O Tb Tb Tb O Sc Tb O O Tb O O O Tb O O", "tags": "00010011011110000011101100110101000001010110010010111111110011111000000011221221212122212111122122222211211112222122112211212112221121111212111211111111111111111111", "positions_angstrom": [[3.497, 2.172, 6.138], [4.709, 10.22, 8.465], [0.591, 2.062, 8.5], [7.433, 2.561, 9.163], [2.102, 1.363, 6.148], [1.678, 7.81, 5.04], [0.842, 2.135, 10.082], [3.044, 3.614, 10.559], [9.574, 1.588, 8.156], [8.758, 0.526, 10.366], [6.924, 4.009, 9.616], [9.34, 5.313, 11.328], [5.675, 3.967, 10.636], [1.025, 2.388, 5.482], [9.637, 4.157, 6.231], [4.038, 8.484, 5.692], [7.383, 0.137, 8.107], [5.687, 0.768, 6.298], [4.522, 8.467, 10.593], [4.234, 4.563, 11.123], [10.18, 6.143, 10.222], [10.448, 8.305, 8.773], [4.579, 1.014, 9.432], [8.163, 4.58, 10.509], [1.365, 6.654, 7.42], [8.922, 6.267, 7.851], [8.076, 7.615, 9.966], [2.271, 7.755, 9.699], [2.509, 8.99, 5.798], [8.27, 9.114, 12.102], [2.26, 10.498, 5.273], [3.194, 1.06, 10.233], [4.19, 7.248, 8.068], [8.236, 1.189, 8.975], [9.948, 6.637, 5.505], [6.011, 10.142, 7.439], [7.526, 5.428, 5.811], [3.832, 7.353, 9.645], [5.747, 3.474, 6.212], [5.295, 9.924, 12.558], [4.978, 2.168, 6.752], [8.56, 6.444, 12.308], [4.057, 3.908, 15.381], [4.911, 2.234, 8.395], [9.001, 5.64, 6.359], [6.287, 7.443, 12.115], [5.216, 6.1, 6.172], [1.629, 1.094, 7.696], [0.064, 4.331, 13.977], [0.963, 3.523, 7.86], [4.94, 8.365, 12.151], [9.407, 7.103, 9.141], [5.852, 0.925, 12.135], [2.25, 2.239, 10.883], [7.783, 7.706, 11.564], [4.103, 5.96, 10.344], [3.957, 7.928, 13.345], [2.008, 2.092, 12.444], [6.573, 4.87, 8.265], [2.074, 9.091, 7.35], [7.447, 1.08, 12.525], [5.773, 0.939, 10.526], [0.842, 0.944, 16.359], [5.089, 2.059, 12.908], [8.714, 0.162, 11.938], [6.244, 4.941, 6.658], [4.938, 7.596, 6.7], [1.471, 7.997, 8.346], [6.199, 8.6, 6.972], [1.042, 6.544, 5.821], [1.518, 5.007, 5.538], [0.704, 3.779, 6.257], [9.946, 8.914, 19.788], [5.16, 6.189, 15.91], [6.374, 6.523, 22.145], [9.874, 4.0, 21.955], [6.373, 9.101, 19.774], [8.124, 5.408, 22.437], [8.12, 9.287, 23.891], [8.097, 7.887, 20.162], [6.374, 3.999, 21.953], [8.05, 5.21, 20.301], [2.874, 6.522, 22.146], [9.903, 10.264, 18.345], [4.623, 5.409, 22.437], [1.122, 0.16, 22.423], [8.127, 6.848, 23.957], [6.373, 0.159, 18.406], [9.873, 1.28, 22.137], [4.46, 8.038, 19.358], [8.142, 10.393, 20.259], [2.653, 2.44, 18.63], [4.693, 5.202, 20.378], [4.621, 9.288, 23.895], [4.624, 6.847, 23.96], [1.103, 4.844, 20.129], [6.371, 9.251, 21.941], [4.622, 4.034, 23.906], [9.874, 6.526, 22.135], [4.621, 1.592, 23.952], [9.874, 9.254, 21.939], [6.374, 7.998, 23.528], [8.088, 6.54, 18.649], [1.337, 7.862, 19.572], [2.874, 9.249, 21.941], [6.237, 3.954, 19.767], [9.707, 3.94, 19.789], [1.129, 10.39, 20.28], [4.642, 10.428, 20.326], [1.122, 5.408, 22.436], [9.874, 7.996, 23.522], [1.124, 4.034, 23.908], [1.123, 1.592, 23.954], [2.991, 1.158, 14.68], [2.874, 7.997, 23.528], [2.873, 1.275, 22.136], [7.775, 7.696, 15.322], [4.496, 1.318, 18.754], [9.874, 2.742, 23.535], [6.373, 2.741, 23.533], [2.592, 7.125, 16.409], [1.169, 0.976, 18.198], [8.122, 4.034, 23.909], [8.214, 1.045, 16.601], [2.872, 3.998, 21.952], [10.223, 2.274, 18.851], [3.153, 5.455, 18.281], [4.622, 0.159, 22.421], [1.119, 6.847, 23.957], [6.373, 1.275, 22.139], [8.386, 1.12, 18.576], [3.039, 4.13, 19.76], [8.123, 1.592, 23.956], [4.374, 7.263, 17.405], [4.807, 8.942, 16.437], [5.609, 2.808, 17.855], [9.705, 7.639, 18.171], [1.122, 9.287, 23.894], [5.656, 4.295, 16.447], [8.123, 0.162, 22.422], [9.621, 5.095, 18.196], [6.67, 7.932, 18.07], [2.848, 9.146, 19.888], [2.873, 2.741, 23.531], [9.881, 5.572, 14.747], [2.977, 10.385, 18.287], [6.214, 0.373, 14.962], [3.481, 2.879, 13.767], [9.902, 0.401, 12.936], [7.03, 9.441, 16.372], [0.83, 1.284, 14.273], [3.334, 5.932, 14.562], [4.071, 4.754, 12.711], [8.013, 6.068, 14.51], [4.275, 10.018, 14.673], [10.23, 4.467, 12.334], [1.667, 4.301, 14.225], [1.057, 6.337, 17.97], [7.14, 4.116, 15.165], [9.847, 2.919, 14.388], [4.662, 2.668, 20.193], [7.74, 1.988, 14.745], [6.477, 5.241, 18.15], [7.892, 2.754, 19.662]]}, "structure_after_r2SCAN": {"cell_angstrom": [10.5, 10.5, 29.0], "elements": "O O Si O Si O O O O O Si Si O O O O O O O Si O O Si O O O O O Si O O O O Si O Si O Si O O Si O O O Si O O O Si O Si Si Si Si Si O O O O O O O O O Si Si Si Si O Si O Si Hf O O O Hf Hf O O O O O O Hf Hf O O O O O O O O O O O O O O O Hf Hf O O Hf Hf O O Hf Hf O O O Hf O O Hf Hf Hf O Hf O O O O O Hf O O Hf Hf O Hf O O O O Hf Hf O O Hf Hf O O O Sc O Tb Tb Tb O Sc Tb O O Tb O O O Tb O O", "tags": "00010011011110000011101100110101000001010110010010111111110011111000000011221221212122212111122122222211211112222122112211212112221121111212111211111111111111111111", "positions_angstrom": [[3.497, 2.172, 6.138], [4.709, 10.22, 8.465], [0.591, 2.062, 8.5], [7.446, 2.564, 9.17], [2.102, 1.363, 6.148], [1.678, 7.81, 5.04], [0.868, 2.138, 10.077], [3.084, 3.608, 10.516], [9.574, 1.588, 8.156], [8.786, 0.497, 10.336], [6.952, 4.019, 9.614], [9.394, 5.307, 11.308], [5.71, 3.986, 10.631], [1.025, 2.388, 5.482], [9.637, 4.157, 6.231], [4.038, 8.484, 5.692], [7.383, 0.137, 8.107], [5.687, 0.768, 6.298], [4.549, 8.464, 10.585], [4.259, 4.566, 11.094], [10.216, 6.14, 10.195], [10.448, 8.305, 8.773], [4.598, 1.013, 9.434], [8.205, 4.575, 10.503], [1.365, 6.654, 7.42], [8.922, 6.267, 7.851], [8.085, 7.594, 9.952], [2.279, 7.771, 9.698], [2.509, 8.99, 5.798], [8.321, 9.093, 12.078], [2.26, 10.498, 5.273], [3.215, 1.046, 10.236], [4.19, 7.248, 8.068], [8.236, 1.189, 8.975], [9.948, 6.637, 5.505], [6.011, 10.142, 7.439], [7.526, 5.428, 5.811], [3.836, 7.359, 9.642], [5.747, 3.474, 6.212], [5.386, 9.916, 12.538], [4.978, 2.168, 6.752], [8.614, 6.433, 12.293], [4.193, 3.939, 15.347], [4.911, 2.234, 8.395], [9.001, 5.64, 6.359], [6.329, 7.432, 12.098], [5.216, 6.1, 6.172], [1.629, 1.094, 7.696], [0.172, 4.341, 13.936], [0.963, 3.523, 7.86], [4.994, 8.368, 12.132], [9.419, 7.098, 9.132], [5.926, 0.923, 12.122], [2.285, 2.243, 10.866], [7.824, 7.688, 11.551], [4.103, 5.96, 10.319], [4.018, 7.942, 13.333], [2.079, 2.113, 12.431], [6.573, 4.87, 8.265], [2.074, 9.091, 7.35], [7.524, 1.066, 12.492], [5.803, 0.94, 10.515], [0.975, 0.98, 16.349], [5.192, 2.064, 12.91], [8.776, 0.139, 11.907], [6.244, 4.941, 6.658], [4.938, 7.596, 6.7], [1.471, 7.997, 8.346], [6.199, 8.6, 6.972], [1.042, 6.544, 5.821], [1.518, 5.007, 5.538], [0.704, 3.779, 6.257], [10.086, 8.994, 19.749], [5.275, 6.234, 15.866], [6.527, 6.592, 22.104], [10.027, 4.068, 21.915], [6.517, 9.169, 19.743], [8.277, 5.476, 22.397], [8.273, 9.355, 23.85], [8.247, 7.962, 20.136], [6.527, 4.067, 21.913], [8.198, 5.286, 20.263], [3.027, 6.591, 22.106], [10.038, 10.338, 18.31], [4.776, 5.477, 22.396], [1.275, 0.229, 22.382], [8.28, 6.916, 23.917], [6.529, 0.217, 18.379], [10.026, 1.348, 22.096], [4.592, 8.102, 19.333], [8.296, 10.471, 20.217], [2.806, 2.507, 18.602], [4.848, 5.269, 20.33], [4.774, 9.356, 23.854], [4.777, 6.916, 23.92], [1.256, 4.922, 20.078], [6.524, 9.319, 21.901], [4.775, 4.102, 23.866], [10.027, 6.594, 22.095], [4.775, 1.66, 23.911], [10.027, 9.322, 21.899], [6.528, 8.066, 23.487], [8.235, 6.613, 18.619], [1.488, 7.958, 19.51], [3.027, 9.317, 21.9], [6.388, 4.028, 19.729], [9.853, 4.011, 19.748], [1.283, 10.475, 20.233], [4.787, 10.499, 20.286], [1.276, 5.476, 22.395], [10.027, 8.064, 23.482], [1.277, 4.103, 23.867], [1.276, 1.66, 23.913], [3.093, 1.175, 14.654], [3.027, 8.065, 23.487], [3.026, 1.343, 22.095], [7.937, 7.702, 15.339], [4.65, 1.383, 18.712], [10.027, 2.81, 23.494], [6.526, 2.809, 23.493], [2.731, 7.201, 16.39], [1.322, 1.049, 18.18], [8.275, 4.102, 23.869], [8.35, 1.114, 16.551], [3.025, 4.067, 21.911], [10.371, 2.351, 18.811], [3.327, 5.488, 18.224], [4.775, 0.227, 22.381], [1.272, 6.915, 23.917], [6.526, 1.344, 22.098], [8.538, 1.2, 18.534], [3.187, 4.192, 19.721], [8.276, 1.66, 23.915], [4.529, 7.301, 17.393], [4.969, 8.98, 16.444], [5.763, 2.852, 17.795], [9.836, 7.724, 18.133], [1.275, 9.355, 23.853], [5.784, 4.354, 16.411], [8.276, 0.23, 22.381], [9.756, 5.157, 18.156], [6.798, 7.982, 18.06], [3.0, 9.231, 19.849], [3.026, 2.809, 23.491], [10.023, 5.596, 14.705], [3.134, 10.46, 18.242], [6.326, 0.386, 14.93], [3.57, 2.892, 13.759], [9.987, 0.374, 12.876], [7.198, 9.494, 16.356], [0.913, 1.273, 14.247], [3.42, 5.957, 14.554], [4.118, 4.754, 12.677], [8.147, 6.084, 14.505], [4.384, 10.02, 14.671], [10.313, 4.472, 12.296], [1.769, 4.293, 14.195], [1.197, 6.411, 17.933], [7.262, 4.174, 15.123], [9.941, 2.936, 14.34], [4.826, 2.732, 20.146], [7.82, 2.042, 14.691], [6.634, 5.301, 18.096], [8.046, 2.837, 19.618]]}, "notes_on_the_results": {"known_limit": "Where our DFT code holds a lanthanide's 4f shell in the core, it uses pslibrary's PAW files with an added f projector. That projector was set by agreement with VASP, so a repeat in VASP isn't wholly independent. "}, "run_times": ["melt and quench of 2 cells with the learned potential PET-MAD, 64 runs (164 atoms): 1,965 to 4,419 s each on 4 vCPUs (AMD EPYC, Intel Xeon).", "r²SCAN relaxation in our DFT code, 128 runs (164 atoms): 109 to 863 s each on 16 vCPUs (AMD EPYC, Intel Xeon).", "HSE06 single point in our DFT code, 4 runs (164 atoms): 542 to 845 s each on 16 vCPUs (AMD EPYC, Intel Xeon)."]}